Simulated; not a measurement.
{"formula": "Ba7SbSe5", "space_group": "Cmcm", "property": "Mössbauer parameters", "of": {"nucleus": "121Sb"}, "method": {"name": "r²SCAN+rVV10", "program": "dft", "known_error": "In our tests its isomer shifts missed 16 measured ones by 0.5 mm/s on average, and its quadrupole couplings missed 83 measured ones of various elements, three of them Sb's, by 10% in the median."}, "notes": ["The parameters are for atoms at rest. Velocities are for the γ ray of 37.13 keV. The coupling is eQVzz, for the ground level's tabulated quadrupole moment Q of −543 mb (Stone, IAEA, INDC(NDS)-0833, 2021).", "The hyperfine field rests on the calculated magnetic order, leaves out its orbital and dipolar parts, and isn't given as a value. At Sb in Pd₂MnSb it was 15% too large (Phys. Rev. C 13, OSTI 7362589).", "The isomer shift is against InSb, from the density at the nucleus by a straight line that is fitted to the measured shifts of 16 sites. In our tests that line put InSb itself at +0.47 mm/s, and not at zero. How well it ranks similar crystals hasn't been tested.", "Spin–orbit coupling is left out, which can move the gradients at and beside Sb. In our tests it moved some heavy elements' by next to nothing, and Bi's in Bi₂Se₃ by over half.", "The gradients are those of the magnetic state, whose order, uneven filling of the orbitals or slight distortion can give a site a gradient or an asymmetry that the structure's symmetry forbids.", "The remaining notes are on the crystal's structure and ground state.", "r²SCAN+rVV10 can give a metal moments that are too large, or that the real one lacks, and can choose the wrong order."], "caution": "The crystal's structure or ground state is in some doubt; see the notes after the results.", "values": {"sites": {"Sb": {"isomer_shift_mm_per_s": 1.0, "quadrupole_coupling_mm_per_s": 5.59, "Vzz_1e21_V_per_m2": -12.8, "asymmetry": 0.62, "Vzz_axis": "along a", "contact_hyperfine_field_T": null}}}, "structure": {"cell": {"a": 4.737, "b": 15.345, "c": 27.574}, "sites": [["Ba", "4c", 0, 0.4626, 0.25], ["Ba", "8f", 0, 0.0906, 0.6093], ["Ba", "8f", 0, 0.1813, 0.178], ["Ba", "8f", 0, 0.3639, 0.5351], ["Sb", "4c", 0, 0.7962, 0.25], ["Se", "4a", 0, 0, 0], ["Se", "8f", 0, 0.2731, 0.0728], ["Se", "8f", 0, 0.4558, 0.6412]], "relaxed_in": "r²SCAN+rVV10", "starting_structure": "a calculated one from the Alexandria database"}, "ground_state": {"method": "r²SCAN+rVV10", "program": "dft", "energy_above_hull_meV_per_atom": 28, "magnetic_order": "ferromagnetic", "kind_of_order_is_decided_in_this_method": false}, "notes_on_the_results": {"notes": ["At Sb the calculation gives a contact hyperfine field of +5.0 T, counted as positive along the crystal's net spin moment.", "By Löwdin's projections, Sb's valence shell holds 1.55 s and 4.03 p electrons, of which the p orbital along the axis of Vzz holds 1.37 electrons, and the two across it 1.33 each on average. These counts move charge from anions to cations, so they compare only between sites with like neighbours, and to about 0.03 electron. In our tests an imbalance of under 0.2 electron followed the gradient poorly. In a few test crystals an s electron was worth about −19 mm/s of shift, and a p electron +1.", "The remaining notes are on the crystal's structure and ground state.", "The magnetic order is undecided, since a rougher run with opposed spins, which are slight within the atomic spheres, ended near or below parallel spins and wasn't followed up.", "The ground state's bands, in r²SCAN+rVV10, touch or overlap only slightly, and that functional can close a real gap."]}, "run_times": {"this_property": ["r²SCAN+rVV10 single point with electric field gradients, 2 runs (26 atoms, spin-polarised): 2.5 min (54 k-points) and 3.7 min (96 k-points) on 16 vCPUs (AMD EPYC).", "r²SCAN+rVV10 single point (26 atoms, 96 k-points, spin-polarised): 4.7 min on 16 vCPUs (AMD EPYC).", "Together these used 2.9 vCPU-hours."]}}